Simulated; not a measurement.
{"material": "amorphous Ti₈₂Al₁₈ oxide", "family": "optical oxide films and glasses", "design": {"base": "Ti", "second": "Al", "second_percent": 18, "third": null, "third_percent": 0, "fourth": null, "fourth_percent": 0}, "nominal_atomic_percent": {"Al": 6.19, "O": 65.64, "Ti": 28.18}, "method": "One cell of this glass, which learned potentials quenched from the melt and DFT then relaxed. One cell's values scatter about the glass's. Springs kept the hot anions from pairing. So fast a quench leaves more disorder than a real glass has, and the composition may really crystallise or unmix. VASP then calculated the cells in r²SCAN+rVV10 at one k-point, without spin. A cell counts as relaxed if no force is over 0.15 eV/Å. A learned potential proposes how the ions follow a strain or a field, and directions in which it slides are pinned. That can leave one cell's modulus a fifth too high. The moduli are Voigt's averages, an upper bound. Neighbours are counted within 1.32 times the cation's usual distance to its three nearest anions, and their means are over the cations. The mean bond length averages each kind of bond's median. The formation energy is from the elements' crystals and molecules, whose runs had their own cutoff and k-meshes, with no correction. The electrons' responses are plain r²SCAN's. The spectrum is of independent electrons on a finer mesh, with the empty bands raised by HSE06's shift. Tauc's line is fitted where α is 30,000 to 200,000 per cm, and no gap is given where it ends well below the cells' lowest transitions. The index is at 633 nm, from ε∞ in a finite field, with that spectrum's dispersion.", "check_against_measurements": {"summary": "Against measurements on dense films and bulk glasses of oxides and oxynitrides, this method's mean error, and its root-mean-square error in a change, were: density 1% low and 5% (45 cases); Young's modulus 18% low and 21% (29 cases); index 1% high and 3% (34 cases); dielectric constant κ 3% low and 37% (76 cases); Tauc gap 13% low and 23% (31 cases, and 1 with no value). Over amorphous materials of all sorts, they were 1% high and 2% for 50 bond lengths, and 1% high and 13% for 53 coordination numbers. No formation energy or thermal conductivity was compared.", "properties": {"density": {"bar": "met", "least_change_taken_as_resolved": "12%"}, "Young's modulus": {"bar": "missed, with an error in a change of 21% (23% among films), against a bar of 11% and 64% for predicting no change", "least_change_taken_as_resolved": "26%"}, "refractive index": {"bar": "missed, with an error in a change of 4.1% among films, against a bar of 3.5% and 19% for predicting no change", "least_change_taken_as_resolved": "7%"}, "dielectric constant κ": {"bar": "missed, with an error in a change of 37% (45% among films), against a bar of 15% and 90% for predicting no change", "least_change_taken_as_resolved": "57%"}, "Tauc gap": {"bar": "missed, with an error in a change of 23%, against a bar of 9% and 39% for predicting no change", "least_change_taken_as_resolved": "26%"}, "mean bond length": {"bar": "missed, with an error in a change of 2.7% among films, against a bar of 2% and 22% for predicting no change", "least_change_taken_as_resolved": "4%"}, "mean coordination number": {"bar": "missed, with an error in a change of 13% (15% among films), against a bar of 10% and 69% for predicting no change", "least_change_taken_as_resolved": "17%"}}}, "atoms_in_the_cell": {"Al": 6, "O": 65, "Ti": 28}, "density_g_per_cm3": 3.859, "youngs_modulus_gpa": 138.18, "mean_coordination": 5.529, "mean_bond_length_angstrom": 1.925, "formation_energy_ev_per_atom": -3.282, "static_dielectric_constant": 24.933, "refractive_index": 2.329, "tauc_gap_ev": 4.118, "bulk_modulus_gpa": 119.1, "shear_modulus_gpa": 52.876, "electronic_dielectric_constant": 5.114, "hse06_gap_between_levels_at_gamma_ev": 4.016, "failures": [], "structure_from_the_learned_potential": {"cubic_cell_side_angstrom": 10.337, "positions_angstrom": {"Al": [[1.693, 6.291, 0.426], [9.076, 3.09, 3.891], [6.603, 9.472, 2.411], [9.918, 4.191, 9.313], [5.939, 0.027, 0.024], [8.509, 1.105, 8.621]], "O": [[3.432, 9.638, 7.638], [4.135, 6.331, 3.12], [9.363, 1.307, 4.277], [2.598, 4.113, 3.353], [8.091, 9.7, 8.373], [5.876, 0.986, 5.586], [9.151, 5.058, 7.75], [6.645, 4.193, 8.638], [9.152, 7.272, 4.197], [5.608, 6.04, 0.304], [6.669, 4.261, 6.141], [0.683, 3.445, 7.878], [4.147, 9.398, 4.551], [7.343, 9.42, 0.799], [2.402, 1.396, 3.708], [0.999, 5.652, 4.84], [2.861, 7.279, 9.344], [1.769, 9.81, 10.164], [2.45, 7.487, 4.324], [1.709, 3.212, 5.716], [4.251, 4.392, 5.191], [5.75, 0.649, 1.897], [7.552, 6.866, 2.054], [2.613, 2.259, 1.125], [9.415, 0.48, 10.185], [8.794, 9.731, 5.87], [2.437, 1.945, 8.958], [3.576, 4.47, 8.39], [10.295, 8.561, 8.658], [0.634, 0.623, 1.767], [0.587, 5.479, 1.778], [9.974, 8.178, 1.04], [0.317, 2.889, 3.033], [8.669, 2.859, 8.972], [6.393, 6.769, 4.9], [5.354, 8.246, 2.314], [8.079, 1.718, 6.877], [8.686, 4.573, 2.987], [1.024, 0.464, 5.923], [5.999, 4.553, 2.637], [8.096, 7.319, 9.338], [4.566, 2.256, 3.297], [0.679, 9.192, 3.523], [0.305, 5.922, 9.618], [7.339, 2.462, 4.092], [0.41, 3.089, 0.218], [6.006, 6.521, 7.817], [7.319, 9.561, 3.976], [1.243, 5.958, 7.348], [0.198, 0.932, 8.178], [5.118, 3.07, 0.271], [7.58, 2.564, 1.403], [5.503, 8.933, 9.247], [2.658, 4.768, 0.506], [8.311, 4.869, 0.167], [6.051, 8.974, 6.497], [6.786, 1.269, 9.412], [8.333, 7.433, 6.841], [0.504, 8.059, 6.336], [9.266, 3.767, 5.569], [3.766, 6.47, 6.302], [4.172, 0.287, 0.087], [3.458, 1.581, 6.249], [3.021, 9.771, 2.226], [2.243, 7.58, 1.57]], "Ti": [[3.374, 2.692, 4.729], [9.937, 6.929, 8.0], [7.641, 0.822, 5.189], [5.573, 5.712, 6.082], [3.774, 1.058, 1.98], [0.671, 0.771, 3.677], [6.892, 5.838, 9.421], [6.799, 8.368, 7.981], [8.89, 9.001, 10.147], [2.984, 6.1, 7.902], [0.602, 7.549, 4.622], [4.549, 10.186, 6.074], [6.27, 2.795, 2.666], [2.993, 5.594, 4.387], [3.659, 8.263, 3.138], [5.823, 6.284, 2.109], [3.454, 3.383, 9.917], [8.972, 5.72, 1.769], [0.471, 4.472, 6.291], [10.259, 9.768, 6.946], [0.866, 1.269, 10.241], [1.395, 3.765, 1.92], [3.454, 9.207, 9.325], [6.99, 2.972, 10.103], [7.992, 3.625, 7.12], [7.822, 8.007, 5.149], [1.67, 1.907, 7.231], [1.175, 9.102, 1.547]]}}, "structure_relaxed_by_dft": {"cubic_cell_side_angstrom": 10.303, "positions_angstrom": {"Al": [[1.701, 6.276, 0.426], [9.039, 3.077, 3.88], [6.58, 9.445, 2.402], [9.881, 4.181, 9.304], [5.912, 0.028, 0.027], [8.478, 1.091, 8.594]], "O": [[3.407, 9.589, 7.61], [4.133, 6.307, 3.118], [9.303, 1.29, 4.276], [2.602, 4.098, 3.347], [8.05, 9.659, 8.357], [5.807, 1.014, 5.512], [9.113, 5.047, 7.742], [6.619, 4.158, 8.608], [9.118, 7.251, 4.142], [5.556, 6.01, 0.298], [6.654, 4.259, 6.117], [0.679, 3.436, 7.863], [4.139, 9.361, 4.522], [7.31, 9.38, 0.792], [2.425, 1.392, 3.696], [0.991, 5.626, 4.83], [2.846, 7.251, 9.329], [1.755, 9.786, 10.132], [2.433, 7.457, 4.302], [1.713, 3.197, 5.697], [4.261, 4.363, 5.171], [5.736, 0.649, 1.891], [7.539, 6.851, 2.033], [2.606, 2.273, 1.123], [9.372, 0.479, 10.156], [8.751, 9.702, 5.86], [2.431, 1.94, 8.937], [3.577, 4.444, 8.36], [10.249, 8.527, 8.632], [0.637, 0.635, 1.761], [0.612, 5.466, 1.798], [9.947, 8.157, 1.048], [0.328, 2.852, 3.062], [8.651, 2.843, 8.943], [6.368, 6.748, 4.84], [5.334, 8.223, 2.276], [8.017, 1.7, 6.867], [8.675, 4.561, 2.965], [1.009, 0.486, 5.869], [6.008, 4.549, 2.633], [8.046, 7.292, 9.311], [4.56, 2.271, 3.269], [0.687, 9.181, 3.51], [0.292, 5.91, 9.614], [7.303, 2.465, 4.084], [0.402, 3.084, 0.237], [5.962, 6.496, 7.788], [7.287, 9.526, 3.967], [1.249, 5.935, 7.343], [0.194, 0.921, 8.146], [5.122, 3.048, 0.321], [7.605, 2.545, 1.409], [5.471, 8.907, 9.22], [2.651, 4.745, 0.504], [8.293, 4.843, 0.162], [6.036, 8.956, 6.456], [6.766, 1.263, 9.387], [8.294, 7.407, 6.808], [0.504, 8.024, 6.298], [9.234, 3.745, 5.561], [3.744, 6.434, 6.263], [4.151, 0.321, 0.075], [3.436, 1.575, 6.258], [3.014, 9.746, 2.215], [2.247, 7.556, 1.572]], "Ti": [[3.395, 2.681, 4.732], [9.904, 6.896, 7.971], [7.599, 0.817, 5.172], [5.557, 5.69, 6.044], [3.76, 1.078, 1.974], [0.677, 0.809, 3.68], [6.848, 5.807, 9.39], [6.766, 8.339, 7.948], [8.854, 8.957, 10.113], [2.987, 6.081, 7.881], [0.593, 7.509, 4.581], [4.533, 10.156, 6.043], [6.26, 2.792, 2.641], [2.993, 5.583, 4.381], [3.641, 8.232, 3.109], [5.811, 6.273, 2.094], [3.46, 3.362, 9.891], [8.959, 5.715, 1.751], [0.477, 4.447, 6.269], [10.233, 9.733, 6.893], [0.849, 1.254, 10.204], [1.398, 3.754, 1.923], [3.443, 9.189, 9.305], [6.981, 2.955, 10.09], [7.96, 3.601, 7.107], [7.783, 7.97, 5.107], [1.67, 1.904, 7.214], [1.168, 9.083, 1.566]]}}, "run_times": ["melt and quench on the learned potential PET-MAD-S 1.6 (with VASP's single points, to correct its pressure), 6 runs (99 atoms): 7,193 to 10,864 s each on 4 vCPUs (AMD EPYC).", "r²SCAN+rVV10 relaxation in VASP, 6 runs (99 atoms): 450 to 2,067 s each on 16 vCPUs (AMD EPYC, Intel Xeon).", "r²SCAN response to a field in VASP, 4 runs (99 atoms): 736 to 1,380 s each on 16 vCPUs (AMD EPYC, Intel Xeon).", "r²SCAN+rVV10 force constants in VASP, 4 runs (99 atoms): 692 to 1,375 s each on 16 vCPUs (AMD EPYC).", "r²SCAN+rVV10 elastic constants in VASP, 6 runs (99 atoms): 1,104 to 3,248 s each on 16 vCPUs (AMD EPYC, Intel Xeon).", "HSE06 levels in VASP, 4 runs (99 atoms): 232 to 414 s each on 16 vCPUs (AMD EPYC, Intel Xeon).", "r²SCAN optical spectrum in VASP, 4 runs (99 atoms): 473 to 769 s each on 16 vCPUs (AMD EPYC, Intel Xeon)."]}